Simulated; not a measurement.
{"formula": "BaGaAlTe4", "space_group": "P4/nbm", "property": "relaxed structure and formation energy", "method": {"name": "r²SCAN+rVV10", "program": "dft", "known_error": "On compounds with a large volume per atom in our tests, it missed measured formation enthalpies by 0.06 eV per atom and volumes by 1.7% on average. Its competing phases and elements may have used one too. Put on one zero, their energies agreed within 0.13 meV per atom in nine of ten, but about one magnetic run in fifty ended in another state."}, "notes": ["A learned potential took the relaxation's first steps, and DFT finished it. No distortion of lower symmetry was looked for, except any that an order of spins or orbitals brings, so the crystal may be unstable against one.", "The values with spin–orbit coupling rest on a further run, with no atom moved. All the others leave it out.", "The hull is built from a list of measured and predicted phases of these elements, in the same method. Most of those were relaxed by a learned potential and then loosely by DFT, which in a few left the potential's cell as it was.", "Our list of phases has no other structure of this formula, so none was compared.", "The gap in r²SCAN+rVV10 is typically 20 to 30% too narrow, by our tests.", "With spin–orbit coupling a gap in r²SCAN+rVV10 is usually too narrow, so it needn't be nearer the real one than the gap without."], "values": {"formation_energy_eV_per_atom": -0.997, "energy_above_hull_meV_per_atom": 0, "cohesive_energy_eV_per_atom": 3.71, "band_gap_eV": 1.3, "gap_is_direct": true, "least_direct_gap_eV": 1.3, "density_g_per_cm3": 5.08, "volume_Å3_per_atom": 34.79, "magnetic_order": "none", "formation_energy_with_spin_orbit_eV_per_atom": -0.989, "band_gap_with_spin_orbit_eV": 1.05, "least_direct_gap_with_spin_orbit_eV": 1.05, "dimensions_of_bonding": 3, "is_polar": false, "nearest_neighbours_Å": {"Al–Te": 2.63, "Ga–Te": 2.65, "Ba–Te": 3.59}, "neighbours": {"Ba": "8 Te at 3.59 Å", "Ga": "4 Te at 2.65 Å [GaTe₄ tetrahedron, angles 100 to 114°]", "Al": "4 Te at 2.63 Å [AlTe₄ tetrahedron, angles 101 to 114°]", "Te": "1 Al at 2.63 Å, 1 Ga at 2.65 Å (Al–Te–Ga 79°) and 2 Ba at 3.59 Å"}, "shortest_distances_of_other_pairs_Å": {"Ga–Al": 3.36}, "lowest_mixture_of_other_formulas": [{"formula": "BaAl2Te4", "space_group": "P4/nbm", "share_of_atoms": 0.5, "formation_energy_eV_per_atom": -1.061, "structure_is_from": "the Materials Project"}, {"formula": "BaGa2Te4", "space_group": "P4/nbm", "share_of_atoms": 0.5, "formation_energy_eV_per_atom": -0.932, "structure_is_by_analogy": true}], "energy_above_that_mixture_meV_per_atom": -1}, "structure": {"origin_choice": 2, "cell": {"a": 8.511, "c": 6.724}, "sites": [["Ba", "2a", 0.25, 0.25, 0], ["Ga", "2c", 0.75, 0.25, 0], ["Al", "2d", 0.75, 0.25, 0.5], ["Te", "8m", 0.0812, 0.9188, 0.2525]], "relaxed_in": "r²SCAN+rVV10", "before_relaxation": {"source": "a calculated one, made by putting other elements into a structure from the Materials Project or the Crystallography Open Database and relaxing it with the learned potential PET-OMat", "space_group": "P4/nbm", "origin_choice": 2, "cell": {"a": 8.707, "c": 6.765}, "sites": [["Ba", "2a", 0.25, 0.25, 0], ["Ga", "2c", 0.75, 0.25, 0], ["Al", "2d", 0.75, 0.25, 0.5], ["Te", "8m", 0.0827, 0.9173, 0.2527]]}}, "notes_on_the_results": {"notes": ["Through its 8 Te, Ba shares edges with 4 Ba and 4 Ga, and corners with 8 Al. Through its 4 Te, Ga shares edges with 4 Ba and 2 Al. Through its 4 Te, Al shares edges with 2 Ga, and corners with 8 Ba.", "The formation energy is relative to bcc Ba, α-Ga, fcc Al and trigonal Te.", "No moments survive from a start with parallel spins.", "The band gap is direct, at Γ."]}, "run_times": {"relaxation_and_ground_state": ["The learned potential PET-MAD, first guess at the structure, which DFT may not use (14 atoms): 12 s on 4 vCPUs (Intel Xeon).", "r²SCAN+rVV10 single point, 3 runs (14 atoms): from 17 s (72 k-points) to 27 s (3×3×3 k-mesh) on 4 vCPUs, summing to 65 s.", "r²SCAN+rVV10 relaxation (14 atoms, 24 k-points, 6 steps): 23 s on 4 vCPUs (AMD EPYC).", "r²SCAN+rVV10 single point with band energies (14 atoms, 24 k-points, bands at 34 k-points): 10 s on 16 vCPUs (AMD EPYC).", "r²SCAN+rVV10 single point with band energies, 2 runs (14 atoms, 24 k-points): 16 s (bands at 11 k-points) and 19 s (bands at 8 k-points) on 4 vCPUs (AMD EPYC).", "r²SCAN+rVV10+SOC single point with band energies, 2 runs (14 atoms, 3×3×3 k-mesh): 18 s (bands at 10 k-points) and 18 s (with a search for the band edges over many further k-points) on 16 vCPUs.", "Together these used 21 vCPU-minutes."]}}